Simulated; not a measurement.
{"title": "The binding of Si–F pairs in Mo", "host": {"structure": "body-centred cubic", "space_group": "Im-3m (229)", "sites_in_the_supercell": 108, "its_shortest_side_Å": 13.4}, "method": "Plane-wave PAW DFT in VASP 6.6.1, at 0 K and with no zero-point energy, in one periodic supercell of the ideal crystal. The learned potential PET-MAD proposed starts, and r²SCAN relaxed them. PBEsol and RPBE are single points on those structures, scaled to each one's own volume, and might themselves prefer others. All three share r²SCAN's corrections for a denser k-mesh and for elastic images. Relaxations were at a fixed lattice, at 420 eV on a 2×2×2 Γ-centred mesh. The pairs' began shaken, and any symmetry that they nearly ended with was then made exact. The guests' values are from final single points at 500 eV, on a 3×3×3 Γ-centred mesh, with Gaussian smearing of 0.2 eV extrapolated to none. The denser mesh is 5×5×5 Γ-centred, with r²SCAN's density held, so VASP warns of its stress and forces, which aren't used. The potential relaxed 24 placings of the pair, and r²SCAN 6 of those: the nearest few, and the potential's lowest. So a lower form, or a bound one further apart, can have been missed. Of the forms that the potential's lowest led to, 2 lay over 0.12 eV above r²SCAN's lowest at the relaxations' settings, and went no further. Sites are compared without the correction for images, with a replaced atom going to the bulk. No run with a guest had spin.", "definitions": "A binding energy is the total energy of the two lone guests' cells, less that of the pair's cell and the perfect one, so it's positive where they attract. It's corrected for each cell's elastic energy with its periodic images, by point dipoles in an anisotropic continuum, from r²SCAN's stresses and stiffness in all three methods. Each guest is on the site that r²SCAN found lowest for it alone, of those listed as tried, and may shift in a pair. Only the lowest place of each sort is given, and another, such as a second kind of void, can lie within 0.03 eV. The host lacks only the atoms that the guests replace. No further vacancy, antisite or third guest takes part, and nothing precipitates, though any of those may lie far lower. Spins are collinear, with no spin–orbit coupling. A relaxation volume is that by which the free crystal would swell, and a moment is that in the atom's own sphere. A guest's neighbours are the host's atoms up to 0.35 Å beyond its nearest. A lone guest's offset of under 0.1 Å from its site may only be left from a shaken start.", "lab_check": "Pairs of two substitutional guests narrowly missed one of our marks against measurements. For five first-neighbour pairs of In in Cu and Ag, measured by perturbed angular correlation (tabulated by Baumvol et al., Phys. Rev. B 22, 5115), r²SCAN's mean error is 0.032 eV, or 29% of their mean binding, where the mark was 30%. But its mean error in their differences is 78% of the mean difference, where the mark was 70%. The sign is right in those five, and in five of six others of In in Ag (measured by Sternik and Królas). The sixth, In–Mn, attracts in the lab, while r²SCAN finds next to no binding. No other host, and no non-metal guest, was checked.", "known_errors": "The cell's size is probably the largest error. Going from 108 to 256 atoms moved r²SCAN's binding energy of the closest pair by 0.004 eV (2%) for Al–Al in Cu and 0.005 (10%) for Cu–Cu in Al, but by 0.08 (48%) for Ti–O in Al, whose greatest fell by 0.06 (60%). So one of under about 0.1 eV may be the cell's, even where the methods agree. Relaxing at the coarser settings can leave 0.02 eV, which is 20% of a weak binding of 0.1 eV. In five cases, denser meshes moved r²SCAN's by up to 0.024 eV (at most 14% of a case's largest), and the other two methods', with the shared correction, by up to 0.04 (at most 42%). In two, a higher cutoff with harder datasets moved them by up to 0.008 eV (5%). Those tests moved a lone guest's relaxation volume by up to 1.3 Å³ (20%). A harder search with the same potential, from another seed, found no lower pair in 6 of 6 cases. All these tests were in Al or Cu, but for one of the self-consistent mesh in Mo. Halving the smearing moves a binding energy by 0.005 eV on average (5% of a weak one), and by up to 0.025. No second code has repeated these values.", "host's_volume_per_atom_Å³": {"r²SCAN": 15.7, "PBEsol": 15.36, "RPBE": 16.04}, "lone_guests_in_r²SCAN": {"Si": {"site": "in place of Mo", "neighbours_Å": "8 Mo at 2.74", "off_its_site_Å": 0.0, "Bader_charge": -0.55, "relaxation_volume_Å³": -3.1, "principal_elastic_dipoles_eV": [-5.3, -5.3, -5.3]}, "F": {"site": "off-centre in a vacancy of Mo", "other_sites_tried_eV_above_it": {"between the sites": 0.39}, "neighbours_Å": "1 Mo at 2.18, 4 Mo at 2.34", "off_its_site_Å": 1.05, "Bader_charge": -0.79, "relaxation_volume_Å³": -1.5, "principal_elastic_dipoles_eV": [-3.2, -2.1, -2.1]}}, "pairs": [{"distance_Å": 2.65, "binding_energy_eV": {"r²SCAN": 0.322, "PBEsol": 0.328, "RPBE": 0.31}, "of_which_the_corrections_eV": {"for_images": 0.004, "to_the_densest_mesh": -0.051}, "r²SCAN": {"their_sites'_distance_Å": 2.73, "shared_neighbours": 0, "change_in_relaxation_volume_Å³": 0.7, "host's_largest_move_Å": 0.08, "Si": {"neighbours_Å": "2 Mo at 2.60, 2 Mo at 2.71, 2 Mo at 2.74", "off_its_site_Å": 0.22, "Bader_charge": -0.5}, "F": {"neighbours_Å": "1 Mo at 2.18, 1 Mo at 2.19, 2 Mo at 2.30", "off_its_site_Å": 1.06, "Bader_charge": -0.79}}}, {"distance_Å": 3.28, "binding_energy_eV": {"r²SCAN": 0.141, "PBEsol": 0.153, "RPBE": 0.135}, "of_which_the_corrections_eV": {"for_images": 0.003, "to_the_densest_mesh": -0.033}, "r²SCAN": {"their_sites'_distance_Å": 3.15, "shared_neighbours": 2, "change_in_relaxation_volume_Å³": 0.0, "host's_largest_move_Å": 0.08, "Si": {"neighbours_Å": "2 Mo at 2.70, 2 Mo at 2.73, 2 Mo at 2.74, 2 Mo at 2.76, 1 Mo at 3.05", "off_its_site_Å": 0.06, "Bader_charge": -0.59}, "F": {"neighbours_Å": "1 Mo at 2.19, 2 Mo at 2.28, 2 Mo at 2.40", "off_its_site_Å": 1.04, "Bader_charge": -0.79}}}, {"distance_Å": 3.34, "binding_energy_eV": {"r²SCAN": 0.141, "PBEsol": 0.12, "RPBE": 0.103}, "of_which_the_corrections_eV": {"for_images": 0.002, "to_the_densest_mesh": -0.045}, "r²SCAN": {"their_sites'_distance_Å": 2.73, "shared_neighbours": 1, "change_in_relaxation_volume_Å³": 0.2, "host's_largest_move_Å": 0.1, "Si": {"neighbours_Å": "1 Mo at 2.70, 2 Mo at 2.73, 2 Mo at 2.76, 1 Mo at 2.77, 1 Mo at 2.81, 1 Mo at 3.02, 2 Mo at 3.04", "off_its_site_Å": 0.09, "Bader_charge": -0.54}, "F": {"neighbours_Å": "1 Mo at 2.19, 1 Mo at 2.31, 2 Mo at 2.34, 1 Mo at 2.36", "off_its_site_Å": 1.04, "Bader_charge": -0.8}}}, {"distance_Å": 4.64, "binding_energy_eV": {"r²SCAN": -0.039, "PBEsol": -0.018, "RPBE": -0.043}, "of_which_the_corrections_eV": {"for_images": 0.004, "to_the_densest_mesh": -0.034}, "r²SCAN": {"their_sites'_distance_Å": 4.46, "shared_neighbours": 1, "change_in_relaxation_volume_Å³": -0.3, "host's_largest_move_Å": 0.07, "Si": {"neighbours_Å": "1 Mo at 2.70, 1 Mo at 2.73, 4 Mo at 2.74, 2 Mo at 2.75", "off_its_site_Å": 0.01, "Bader_charge": -0.52}, "F": {"neighbours_Å": "1 Mo at 2.19, 1 Mo at 2.29, 2 Mo at 2.33, 1 Mo at 2.40", "off_its_site_Å": 1.04, "Bader_charge": -0.79}}}], "greatest_binding_energy_of_these_eV": {"r²SCAN": 0.322, "PBEsol": 0.328, "RPBE": 0.31}, "the_methods'_agreement": {"the_closest_form": "attracts in r²SCAN, PBEsol and RPBE", "each_method's_lowest_form": "attracts in r²SCAN, PBEsol and RPBE", "methods_that_prefer_another_form_than_r²SCAN's_by_over_0.02_eV": "none"}, "pairing_constant": {"about": "The number of pairs over the product of the lone guests' numbers, all three counted per host atom, in a dilute solution at equilibrium. It's summed over the listed forms that bind, each by its number of orientations, and has no vibrational or magnetic entropy, so it's good only to an order of magnitude at best. It's less sure where a lone guest rattles on its site, as F does in Cu, whose 24 orientations could as well count as one. The guests may not move fast enough to reach it.", "log10_at_100_°C": {"r²SCAN": 5.0, "PBEsol": 5.0, "RPBE": 4.8}, "log10_at_400_°C": {"r²SCAN": 3.0, "PBEsol": 3.1, "RPBE": 3.0}}, "atoms_near_r²SCAN's_lowest_pair_Å": "Si 0.00 0.00 0.00; F -1.84 1.84 -0.53; Mo -1.73 1.73 1.65; Mo -3.35 3.35 -0.06; Mo -0.15 3.32 -0.05; Mo -3.32 0.15 -0.05; Mo 1.45 -1.45 1.60; Mo 1.45 -1.45 -1.60; Mo 1.41 1.72 1.56; Mo -1.72 -1.41 1.56; Mo 1.42 1.72 -1.58; Mo -1.72 -1.42 -1.58; Mo 2.97 0.15 0.00; Mo -0.15 -2.97 0.00; Mo -0.18 0.18 -3.08; Mo -0.16 0.16 3.13; Mo -1.74 4.92 -1.61; Mo -4.92 1.74 -1.61; Mo -3.32 3.32 -3.16", "doubts": ["Some of these results are doubtful; see the notes after them."], "notes_on_the_results": {"doubts": ["Alone, F is in effect an interstitial bound to a vacancy, so part of a binding may be to the vacancy.", "At 4.64 Å, the correction to the densest mesh is over half the size of r²SCAN's binding energy, and a denser one could change it again. The methods share that correction, so their agreement doesn't test it."]}, "run_times": ["a reference's energy against its size, by r²SCAN in VASP (1 atoms): 62 s on 32 vCPUs (AMD EPYC).", "a reference's energy against its size, by PBEsol in VASP (1 atoms): 46 s on 32 vCPUs (AMD EPYC).", "a reference's energy against its size, by RPBE in VASP (1 atoms): 48 s on 32 vCPUs (AMD EPYC).", "a relaxation by r²SCAN at the quick settings, in VASP, 12 runs (108 to 109 atoms): 2,053 to 12,116 s each on 32 vCPUs (AMD EPYC, Intel Xeon).", "the strained host, for its stiffness, by r²SCAN in VASP, 6 runs (1 atoms): 311 to 1,766 s each on 32 vCPUs (AMD EPYC).", "tests of the perfect cell for a distortion and a moment, by r²SCAN in VASP (108 atoms): 12,443 s on 32 vCPUs (AMD EPYC).", "a single point by r²SCAN at the final settings, and on a denser mesh with its density held, in VASP, 8 runs (108 to 109 atoms): 2,986 to 27,385 s each on 32 vCPUs (AMD EPYC, Intel Xeon).", "a search with the learned potential PET-MAD, 6 runs: 52 to 120 s each on 8 vCPUs (AMD EPYC, Intel Xeon).", "a single point by PBEsol at the final settings, in VASP, 7 runs (108 atoms): 833 to 3,283 s each on 32 vCPUs (AMD EPYC, Intel Xeon).", "a single point by RPBE at the final settings, in VASP, 7 runs (108 atoms): 1,072 to 3,973 s each on 32 vCPUs (AMD EPYC, Intel Xeon)."]}